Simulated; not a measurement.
{"formula": "Ti2MnSi2", "space_group": "Immm", "property": "magnetic ordering temperature, exchange couplings and magnons", "method": {"name": "r²SCAN linear response, with a classical Monte Carlo", "program": "The DFT code and UppASD 6.0.2"}, "notes": ["The spins are turned slightly, with all the electrons free to relax, and the energy is mapped on E = −Σ J e·e over pairs of unit vectors, so a positive J favours parallel spins.", "The Curie–Weiss temperature is much rougher than an ordering temperature, and can have the wrong sign where couplings compete.", "A coupling's neighbours are the number of such pairs that an atom of its first site has, on average.", "The remaining notes are on the crystal's structure and ground state.", "r²SCAN can give a metal moments that are too large, or that the real one lacks, and can choose the wrong order."], "caution": "Some of these results are doubtful; see the notes after them.", "values": {"neel_temperature_K": 549, "mean_field_temperature_K": 752, "curie_weiss_temperature_K": -735, "model_keeps_the_order": true, "magnon_bandwidth_meV": 206, "fastest_magnon_speed_km_per_s": 75, "slowest_magnon_speed_km_per_s": 39, "mean_spins_with_what_they_induce_μB": {"Mn": 2.7}, "chief_couplings": [{"pair": "Mn–Mn", "distance_Å": 3.72, "neighbours": 2, "spins": "parallel", "J_meV": 6.1}, {"pair": "Mn–Mn", "distance_Å": 4.92, "neighbours": 8, "spins": "opposed", "J_meV": -23.8}, {"pair": "Mn–Mn", "distance_Å": 5.21, "neighbours": 2, "spins": "parallel", "J_meV": 12.5}, {"pair": "Mn–Mn", "distance_Å": 6.41, "neighbours": 4, "spins": "parallel", "J_meV": -6.2}, {"pair": "Mn–Mn", "distance_Å": 7.2, "neighbours": 8, "spins": "opposed", "J_meV": 1.2}, {"pair": "Mn–Mn", "distance_Å": 7.47, "neighbours": 2, "spins": "parallel", "J_meV": 2.4}, {"pair": "Mn–Mn", "distance_Å": 8.34, "neighbours": 4, "spins": "parallel", "J_meV": -2.5}]}, "structure": {"cell": {"a": 3.722, "b": 5.213, "c": 7.467}, "sites": [["Ti", "4i", 0, 0, 0.2968], ["Mn", "2b", 0, 0.5, 0.5], ["Si", "4g", 0, 0.277, 0]], "relaxed_in": "r²SCAN", "starting_structure": "a calculated one from the Alexandria database"}, "ground_state": {"method": "r²SCAN", "program": "dft", "energy_above_hull_meV_per_atom": 53, "magnetic_order": "antiferromagnetic"}, "notes_on_the_results": {"notes": ["In this calculation it is a metal. The moment on Ti (0.16 μB) counts as induced, and not as a spin. Induced moments are by Hirshfeld's partitioning.", "All of one atom's couplings add up to: Mn +195 meV. In such a sum each counts as positive where it favours this order. The model fades them out between 12 and 24 Å, and each sum is of the faded ones, though the chief couplings are given whole. In the model, parallel spins lie 192 meV per spin above this order, with the structure held.", "In the model this order is stable against every small turn, so no spiral, canting or other order lies lower.", "The magnons are from linear spin-wave theory without anisotropy. The higher magnons would be broadened by the electrons' spin flips.", "The response is on a k-mesh of 832 points, with a smearing of 0.1 eV.", "A metal's distant couplings converge slowly. In our test on 142 metals of up to 16 atoms, by the force theorem, a k-mesh 1.5 times as fine, with the couplings faded out by 36 Å, changed the mean-field temperature by a median 1%. It changed those stiffnesses and magnon speeds that we would give as values by a median 3%, and one in ten by over 14%, and it reversed the order's stability against small turns in 9 of the metals."]}, "run_times": {"this_property": ["r²SCAN single point (10 atoms, 108 k-points, spin-polarised, light settings): 15 s on 4 vCPUs (Intel Xeon).", "r²SCAN single point with exchange couplings (10 atoms, 832 k-points, spin-polarised): 5.9 min on 8 vCPUs (Intel Xeon).", "UppASD, classical Heisenberg Monte Carlo temperature scan with the model's ground state and spin waves (2 spins and 798 couplings per cell, supercells of some thousands of spins): 6.2 min on 2 vCPUs (AMD EPYC).", "Together these used 61 vCPU-minutes."]}}